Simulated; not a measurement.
{"formula": "In2USnTe4", "space_group": "P2/m", "property": "band gap", "method": {"name": "HSE06, without phonons or spin–orbit coupling", "program": "dft", "known_error": "In our tests HSE06 left no gap in two magnets that are measured to have one of about 1 eV or more."}, "notes": ["The calculation keeps the crystal's symmetry, so it could miss a gap that needs orbitals or charges to order, or atoms to pair.", "The remaining notes are on the crystal's structure and ground state.", "A partly filled 5f shell has several states in r²SCAN, and a calculation can end in one that is up to 0.1 eV per atom above the lowest, with another gap and another ranking of the magnetic orders. In our tests, r²SCAN's volumes for metals with moments on uranium ran from 4% too small to 7% too large.", "DFT can miss strong correlation in the 5f bands of uranium, so the real states at the Fermi level may be quite different.", "r²SCAN+rVV10 can give a metal moments that are too large, or that the real one lacks, and can choose the wrong order."], "caution": "The crystal's structure or ground state is in some doubt; see the notes after the results.", "structure": {"cell": {"a": 7.815, "b": 4.386, "c": 8.128, "beta": 107.79}, "sites": [["In", "1a", 0, 0, 0], ["In", "1e", 0.5, 0.5, 0], ["U", "1f", 0, 0.5, 0.5], ["Sn", "1g", 0.5, 0, 0.5], ["Te", "2m", 0.2364, 0, 0.7322], ["Te", "2n", 0.2455, 0.5, 0.262]], "relaxed_in": "r²SCAN+rVV10", "starting_structure": "a calculated one from the Alexandria database"}, "values": {"band_gap_eV": 0.0}, "ground_state": {"method": "r²SCAN+rVV10", "program": "dft", "energy_above_hull_meV_per_atom": 99, "band_gap_eV": 0.0, "band_gap_with_spin_orbit_eV": 0.0, "magnetic_order": "antiferromagnetic"}, "notes_on_the_results": {"notes": ["The remaining notes are on the crystal's structure and ground state.", "The ground state's moments on uranium are the spins alone, without the orbital moments that spin–orbit coupling brings. The real moments on uranium, and their order, may be quite different, and in many such metals they vanish."]}, "run_times": {"this_property": ["HSE06 single point with band energies, 2 runs (16 atoms, 30 k-points, bands at 11 k-points, spin-polarised): 68 to 69 min each on 32 vCPUs (Intel Xeon).", "PBEsol+U single point, 3 runs (16 atoms, 6 k-points, spin-polarised): 25 s to 3.6 min each on 4 vCPUs (Intel Xeon), summing to 5.4 min.", "PBEsol+U search for the lowest filling of the orbitals (16 atoms, 6 k-points, spin-polarised, light settings): 5.9 min on 4 vCPUs (Intel Xeon).", "HSE06 single point with band energies, with its SCF unconverged, 4 runs (16 atoms, 30 k-points, bands at 11 k-points, spin-polarised): 4.3 to 7.2 min each on 32 vCPUs (Intel Xeon), summing to 23 min.", "Together these used 86 vCPU-hours."]}}